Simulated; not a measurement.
{"formula": "Sr3In2Ge", "space_group": "Cmcm", "property": "surface energy and work function", "of": {"face": "(0 1 0)", "termination": "Sr, with 2 Sr at 0.11 Å beneath it as cut"}, "method": {"name": "r²SCAN on a slab", "program": "dft", "known_error": "In our r²SCAN tests, work functions were 0.2 eV too low on average and up to 0.7 (37 faces of 16 crystals), and five elements' mean surface energies within 21% of measurement; compounds' are untested."}, "notes": ["The surface stress is rough: in our test on one face of a metal, it went from 0.8 to 1.9 N/m with the mesh and the thickness.", "The cut breaks 12.2 Sr–Sr (4.17 Å), 6.1 Sr–In (3.56 Å) and 3.0 Sr–Ge (3.57 Å) bonds per nm², for the two new faces together.", "The slab is bare and stoichiometric. A learned potential (PET-OMat) chose its cut and starting positions, from which r²SCAN relaxed it. A reconstruction may have been missed, and no other thickness was tried."], "caution": "Some of these results are doubtful; see the notes after them.", "values": {"surface_energy_J_per_m2": 0.39, "work_function_eV": 2.53, "tensile_surface_stress_averaged_over_directions_N_per_m": 0.7, "outer_atoms_move_out_from_slab_middle_A": {"Sr": -0.02}}, "structure": {"cell": {"a": 4.738, "b": 12.307, "c": 13.867}, "sites": [["Sr", "4c", 0, 0.1457, 0.25], ["Sr", "8f", 0, 0.137, 0.5949], ["In", "8f", 0, 0.4264, 0.586], ["Ge", "4c", 0, 0.4358, 0.25]], "relaxed_in": "r²SCAN", "starting_structure": "a calculated one, made by putting other elements into a structure from the Materials Project or the Crystallography Open Database and relaxing it with the learned potential PET-OMat", "slab": {"atoms": 24, "thickness_A": 12.3, "surface_cell": {"a": 4.74, "b": 13.87, "gamma": 90.0}}}, "ground_state": {"method": "r²SCAN", "program": "dft", "energy_above_hull_meV_per_atom": 18, "magnetic_order": "none"}, "notes_on_the_results": {"notes": ["The atoms of so soft a crystal can stay where the learned potential left them, with forces under the limit, so the outer atoms' moves are unsure."]}, "run_times": {"this_property": ["The learned potential PET-OMat, first guess at the structure, which DFT may not use (12 atoms): 12 s on 4 vCPUs (AMD EPYC).", "The learned potential PET-OMat, screening and relaxations of candidate slabs, 3 runs (at most 112 atoms): from 31 s (1 face) to 3.4 min (14 faces) on 16 vCPUs, summing to 4.8 min.", "r²SCAN relaxation in a fixed cell, 4 runs (cell with vacuum): from 23 s (12 atoms, 64 k-points, 4 steps) to 2.1 min (24 atoms, 24 k-points, 5 steps) on 16 vCPUs, summing to 4.2 min.", "r²SCAN single point, 6 runs: from 10 s (12 atoms, 144 k-points, cell with vacuum) to 1.9 min (24 atoms, 48 k-points, cell with vacuum) on 16 vCPUs, summing to 4.7 min.", "r²SCAN single point (12 atoms, 528 k-points): 85 s on 4 vCPUs (Intel Xeon 6975P-C).", "Together these used 3.8 vCPU-hours.", "These runs were for 4 cuts of its faces together."]}}